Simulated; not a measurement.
{"formula": "CuNBr", "space_group": "P2_1/c", "property": "relaxed structure and formation energy", "method": {"name": "r²SCAN+rVV10", "program": "dft", "known_error": "On layered crystals in our tests, it missed measured formation enthalpies by 0.08 eV per atom and volumes by 1.9% on average. Its competing phases and elements may have used any of our builds. Put on one zero, their energies agreed within 0.13 meV per atom in nine of ten, but about one magnetic run in fifty ended in another state."}, "notes": ["A learned potential took the relaxation's first steps, and DFT finished it. No distortion of lower symmetry was looked for, except any that an order of spins or orbitals brings, so the crystal may be unstable against one.", "The hull is built from a list of measured and predicted phases of these elements, in the same method. Most of those were relaxed by a learned potential and then loosely by DFT, which in a few left the potential's cell as it was.", "In our tests the cohesive energies of 22 transition metals missed by 0.4 eV per atom on average, and a compound carries its elements' errors in proportion.", "The formation energy is relative to fcc Cu, N₂ molecules and solid Br₂.", "Our list of phases has no other structure of this formula, so none was compared.", "r²SCAN binds monovalent Cu in halides too weakly against divalent Cu and the metal, by 0.3 to 0.5 eV for each Cu atom in our tests against measurement. So it makes the real CuCl, CuBr and CuI unstable, and halides with less Cu too stable.", "r²SCAN+rVV10 puts Cu's and Ag's filled d levels too high, so such a compound's gap is typically 1 to 2 eV too narrow, and can close."], "structure": {"cell": {"a": 9.685, "b": 3.969, "c": 6.647, "beta": 89.71}, "sites": [["Cu", "4e", 0.0461, 0.1911, 0.1405], ["N", "4e", 0.4902, 0.6039, 0.0523], ["Br", "4e", 0.19, -0.0194, 0.8535]], "relaxed_in": "r²SCAN+rVV10", "before_relaxation": {"source": "a calculated one from the Open Quantum Materials Database", "space_group": "P2_1/c", "cell": {"a": 10.31, "b": 4.107, "c": 6.715, "beta": 90.06}, "sites": [["Cu", "4e", 0.0419, 0.18, 0.144], ["N", "4e", 0.4792, 0.6005, 0.0458], ["Br", "4e", 0.1794, 0.0024, 0.8539]]}}, "values": {"formation_energy_eV_per_atom": -0.209, "energy_above_hull_meV_per_atom": 43, "cohesive_energy_eV_per_atom": 3.68, "band_gap_eV": 2.36, "gap_is_direct": true, "least_direct_gap_eV": 2.36, "density_g_per_cm3": 4.09, "volume_Å3_per_atom": 21.29, "magnetic_order": "none", "dimensions_of_bonding": 2, "is_polar": false, "nearest_neighbours_Å": {"N–N": 1.09, "Cu–Br": 2.38}, "neighbours": {"Cu": "4 Br (3 at 2.38 to 2.50 and 1 at 3.33 Å) and 3 Cu (1 at 2.57 and 2 at 2.62 Å) [CuBr₄, with angles of 80 to 135°; 2 more Br at 3.92 to 4.00 Å]", "N": "1 N at 1.09 Å", "Br": "4 Cu (3 at 2.38 to 2.50 and 1 at 3.33 Å)"}, "lowest_mixture_of_other_formulas": [{"formula": "Cu3Br4", "space_group": "P-43m", "share_of_atoms": 0.583, "formation_energy_eV_per_atom": -0.405, "structure_is_from": "OQMD"}, {"formula": "N2", "space_group": "P4_2/mnm", "share_of_atoms": 0.333, "formation_energy_eV_per_atom": -0.047, "structure_is_from": "the Materials Project"}, {"formula": "Cu", "share_of_atoms": 0.083}], "energy_above_that_mixture_meV_per_atom": 43}, "notes_on_the_results": {"notes": ["Through its 4 Br, Cu shares edges with 3 Cu, and corners with 6 Cu (Cu–Br–Cu 86 to 111°). That count leaves out N.", "The strongest bonds, judged by their lengths, form layers and separate N₂ groups, and the shortest contact between those is N–N at 3.23 Å. That joins two of one kind of part, and not parts of different kinds.", "No moments survive from a start with parallel spins.", "The band gap is direct, at Γ."]}, "run_times": {"relaxation_and_ground_state": ["The learned potential PET-MAD, first guess at the structure, which DFT may not use (12 atoms): 17 s on 4 vCPUs (AMD EPYC).", "r²SCAN+rVV10 single point (12 atoms, 36 k-points, spin-polarised): 26 s on 4 vCPUs (Intel Xeon).", "r²SCAN+rVV10 relaxation, 2 runs (12 atoms): 6 s (144 k-points, 2 steps) and 18 s (36 k-points, 10 steps) on 16 vCPUs (Intel Xeon).", "r²SCAN+rVV10 single point with band energies (12 atoms, 36 k-points, bands at 100 k-points): 8 s on 16 vCPUs (Intel Xeon).", "r²SCAN+rVV10 single point with band energies (12 atoms, 36 k-points, bands at 5 k-points): 10 s on 4 vCPUs (Intel Xeon).", "Together these used 12 vCPU-minutes."]}}